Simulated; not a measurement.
{"formula": "TaSi2", "space_group": "P6_222", "property": "pair of antisites", "of": {"defect": "Si and Ta on each other's sites", "charge": 0}, "method": {"name": "r²SCAN supercell, relaxed in a fixed cell", "program": "dft", "known_error": "It wasn't checked against measurement; in seven tests a larger cell changed it by up to 0.34 eV, and may change it by more where the two atoms aren't neighbours or leave their sites."}, "notes": ["Two nearby atoms of unlike elements, from among Si and Ta, were exchanged in a supercell of 72 atoms that repeats every 9.6 Å, and all atoms were relaxed in the fixed cell.", "The values leave out spin–orbit coupling."], "values": {"energy_to_exchange_two_nearby_atoms_eV": 4.89}, "structure": {"cell": {"a": 4.78, "c": 6.555}, "sites": [["Ta", "3c", 0.5, 0, 0], ["Si", "6i", 0.1583, 0.3166, 0]], "relaxed_in": "r²SCAN", "starting_structure": "a calculated one from the Materials Project"}, "ground_state": {"method": "r²SCAN", "program": "dft", "energy_above_hull_meV_per_atom": 0, "magnetic_order": "none"}, "notes_on_the_results": {"notes": ["The cheapest pair is Si–Ta (2.83 Å), whose exchange takes 4.89 eV.", "The mean distance to the atoms that were nearest to each site goes from 2.69 to 2.82 Å with Ta on Si's site and from 2.70 to 2.71 Å with Si on Ta's site. The distances that shorten by 0.4 Å or more, to under 3.6 Å, are 4 Si–Ta from 3.28 to 2.80 Å. One Ta atom moves by 0.8 Å.", "A learned potential (PET-OMat) gave DFT its first guesses, and found no other low minimum by pushing the atoms around this pair, leaving aside any in which it goes back. Also relaxed: Si–Ta (2.73 Å), 0.02 eV higher; Si–Ta (2.60 Å), 0.04 eV higher."]}, "run_times": {"this_property": ["The learned potential PET-OMat, relaxations of a supercell with an antisite pair (72 atoms, 3 defect positions): 42 s on 16 vCPUs (AMD EPYC).", "r²SCAN relaxation in a fixed cell, 4 runs (72 atoms, 18 k-points): from 99 s (4 steps) to 7.4 min (5 steps) on 16 vCPUs, summing to 16 min.", "r²SCAN single point, 9 runs (72 atoms): from 1.9 min (18 k-points, spin-polarised) to 13 min (180 k-points) on 16 vCPUs (AMD EPYC), summing to 42 min.", "r²SCAN single point, 2 runs (9 atoms): 3 s (144 k-points) and 13 s (1,440 k-points) on 4 vCPUs (AMD EPYC).", "Together these used 15 vCPU-hours.", "Its runs, timed or not, include those on the perfect crystal."]}}